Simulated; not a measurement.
{"formula": "Hf2PdP2", "space_group": "P6_3/mmc", "property": "plasma frequency and Fermi velocity", "method": {"name": "r²SCAN", "program": "The DFT code and BoltzTraP2 26.3.1", "known_error": "In our tests on 28 metals, its plasma frequencies missed the measured ones by 13% in the median and were mostly too high, most of all in the magnets Fe and FeSn, at 1.7 and 2.6 times the measured."}, "notes": ["BoltzTraP2 interpolated the bands from 1664 irreducible k-points. The sums over the Fermi surface are at 300 K, without spin–orbit coupling. The plasma frequency is Drude's, unscreened. All electrons are taken to have one mean free path λ, which isn't calculated. Correlations that make electrons heavier are left out."], "structure": {"cell": {"a": 3.91, "c": 12.788}, "sites": [["Hf", "4f", "1/3", "2/3", 0.6036], ["Pd", "2b", 0, 0, 0.25], ["P", "2a", 0, 0, 0], ["P", "2c", "1/3", "2/3", 0.25]], "relaxed_in": "r²SCAN", "starting_structure": "a calculated one from the Alexandria database"}, "values": {"plasma_frequency_eV": 2.74, "rms_fermi_velocity_1e5_m_per_s": 5.01, "resistivity_times_mean_free_path_1e-16_ohm_m2": 39.3, "lowest_plasma_frequency_eV": 2.61, "highest_plasma_frequency_eV": 2.8, "resistivity_times_mean_free_path_along_best_axis_1e-16_ohm_m2": 37.3, "resistivity_times_mean_free_path_along_worst_axis_1e-16_ohm_m2": 44.1}, "ground_state": {"method": "r²SCAN", "program": "dft", "energy_above_hull_meV_per_atom": 112, "magnetic_order": "none"}, "notes_on_the_results": {"notes": ["The plasma frequency is 2.80 eV in the ab plane and 2.61 along c, with a root mean square of 2.74. On their own k-mesh, these sums have 0.19 states per eV and atom at the Fermi level.", "The resistivity times λ is 37.3 × 10⁻¹⁶ Ω m² in the ab plane and 44.1 along c, with a harmonic mean of 39.3."]}, "run_times": {"this_property": ["r²SCAN single point with band energies (10 atoms, 300 k-points, bands at 57 k-points): 34 s on 4 vCPUs (Intel Xeon).", "r²SCAN single point with band energies, 9 runs (10 atoms, 300 k-points): from 7 s (bands at 305 k-points) to 39 s (bands at 832 k-points) on 16 vCPUs, summing to 2.6 min.", "BoltzTraP2, band interpolation and Boltzmann transport, 5 runs (10 atoms, 10 bands): from 7 s (132 irreducible k-points) to 32 s (1,664 irreducible k-points) on 4 vCPUs (AMD EPYC), summing to 68 s.", "Together these used 49 vCPU-minutes."]}}